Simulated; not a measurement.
{"formula": "Tm2Cu2In", "space_group": "P4/mbm", "property": "surface energy and work function", "of": {"face": "(2 0 1)", "termination": "Cu, with Tm at 0.22 Å beneath it as cut"}, "method": {"name": "r²SCAN on a slab", "program": "our DFT code", "known_error": "In our r²SCAN tests, work functions were 0.2 eV too low on average and up to 0.7 (37 faces of 16 crystals), and five elements' mean surface energies within 21% of measurement; compounds' are untested."}, "notes": ["The surface stress is rough: in our test on one face of a metal, it went from 0.8 to 1.9 N/m with the mesh and the thickness.", "The cut breaks 15.6 Tm–Cu (2.84 to 2.85 Å), 10.4 Tm–In (3.30 Å), 7.8 Tm–Tm (3.58 to 3.66 Å), 5.2 Cu–In (2.94 Å) and 2.6 In–In (3.66 Å) bonds per nm², for the two new faces together.", "The slab is bare and stoichiometric. A learned potential (PET-OMat) chose its cut and starting positions, from which r²SCAN relaxed it. A reconstruction may have been missed, and no other thickness was tried.", "The remaining notes are on the crystal's structure and ground state.", "Tm is calculated as trivalent, with its 4f electrons held in the core, so their moment and levels are left out. Its PAW file is pslibrary's, regenerated with an added f projector that was set by agreement with VASP."], "values": {"surface_energy_J_per_m2": 1.23, "work_function_eV": 3.58, "tensile_surface_stress_averaged_over_directions_N_per_m": 0.8, "outer_atoms_move_out_from_slab_middle_A": {"Cu": -0.21}}, "structure": {"cell": {"a": 7.397, "c": 3.656}, "sites": [["Tm", "4g", 0.1709, 0.6709, 0], ["Cu", "4h", 0.3791, 0.8791, 0.5], ["In", "2b", 0, 0, 0.5]], "relaxed_in": "r²SCAN", "starting_structure": "a calculated one from the Materials Project", "slab": {"atoms": 40, "thickness_A": 10.4, "surface_cell": {"a": 7.4, "b": 10.4, "gamma": 90.0}}}, "ground_state": {"method": "r²SCAN", "program": "our DFT code", "energy_above_hull_meV_per_atom": 0, "magnetic_order_without_4f_moments": "none"}, "run_times": {"this_property": ["The learned potential PET-OMat, first guess at the structure, which DFT may not use (10 atoms): 8 s on 4 vCPUs (Intel Xeon).", "The learned potential PET-OMat, screening and relaxations of candidate slabs, 3 runs (at most 112 atoms): from 38 s (1 face) to 3.9 min (10 faces) on 16 vCPUs (Intel Xeon), summing to 5.4 min.", "Our DFT code, r²SCAN relaxation in a fixed cell, 5 runs (cell with vacuum): from 31 s (20 atoms, 50 k-points, 4 steps) to 4.2 min (60 atoms, 20 k-points, 6 steps) on 16 vCPUs (AMD EPYC), summing to 8.2 min.", "Our DFT code, r²SCAN single point, 9 runs: from 17 s (10 atoms, 1,080 k-points) to 3.8 min (60 atoms, 45 k-points, cell with vacuum) on 16 vCPUs (AMD EPYC), summing to 10 min.", "Together these used 6.3 vCPU-hours.", "These runs were for 5 cuts of its faces together."]}}